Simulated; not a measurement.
{"formula": "Sn4As3", "space_group": "R-3m", "property": "relaxed structure and ground state", "method": {"name": "HSEsol", "program": "dft", "in_general": "The crystal is relaxed with density functional theory in a plane-wave PAW code, using HSEsol, a hybrid of PBEsol with a quarter of exact exchange at short range, with spin. DFT starts from a learned potential's guess (PET-MAD or PET-OMat) where that lies near the starting structure, and from the starting structure too where the guess goes far. A few collinear magnetic orders are tried wherever a moment survives, and the relaxation keeps the starting symmetry unless such an order lowers it. All this is at 0 K, for perfectly ordered crystals, without zero-point energy, spin–orbit coupling, a Hubbard U or long-range dispersion forces. Here r²SCAN relaxes each crystal first and searches its magnetic orders. HSEsol then relaxes it again on a coarser k-mesh, and its energy is corrected to the usual mesh by the change that r²SCAN shows between the two. In HSE06, where we tested it, that leaves an error of about 2 meV per atom in an insulator, and up to 20 in a metal. Where both functionals give a crystal no moments and a gap of over 0.15 eV, and r²SCAN shows that the coarser mesh displaces its structure, that is corrected in the same way.", "caveats": ["HSEsol keeps HSE06's screening length, which HSE06's authors chose partly by its agreement with 13 solids' measured band gaps."]}, "notes": ["HSEsol began from r²SCAN's result, and ran on a coarser k-mesh. Its energy is corrected to the usual mesh by the change that r²SCAN shows between the two, which in a metal leaves it uncertain by 5 to 20 meV per atom."], "structure": {"cell": {"a": 4.046, "c": 36.599}, "sites": [["Sn", "6c", 0, 0, 0.1348], ["Sn", "6c", 0, 0, 0.2894], ["As", "3a", 0, 0, 0], ["As", "6c", 0, 0, 0.4302]], "relaxed_in": "HSEsol", "starting_structure": "a calculated one from the Materials Project", "before_relaxation": {"space_group": "R-3m", "cell": {"a": 4.113, "c": 36.492}, "sites": [["Sn", "6c", 0, 0, 0.1352], ["Sn", "6c", 0, 0, 0.2891], ["As", "3a", 0, 0, 0], ["As", "6c", 0, 0, 0.43]]}}, "values": {"volume_Å3_per_atom": 24.71, "density_g_per_cm3": 6.72, "formation_energy_eV_per_atom": -0.063, "band_gap_eV": 0.0, "magnetic_order": "none"}, "measured": ["Measured at an unlisted temperature: a = 4.083 Å and c = 36.002 Å (Philosophical Magazine, Serie 7 20, 913, 1935; COD 1010003). Cells that old were often given in kX units, and so may be 0.2% too short. The relaxed volume is 0.2% smaller. Only the cell is compared, since that entry's coordinates are uncertain."], "notes_on_the_results": {"notes": ["Relaxed Sn₄As₃: space group R-3m, 7 atoms in the primitive cell, 24.71 Å³ per atom, 6.72 g/cm³", "Neighbours: Sn1 has 3 As at 2.72 Å and 3 Sn at 3.30 Å. Sn2 has 6 As (3 at 2.84 and 3 at 3.03 Å) [SnAs₆ octahedron, angles 84 to 93°]. As1 has 6 Sn at 2.84 Å. As2 has 6 Sn (3 at 2.72 and 3 at 3.03 Å).", "Formation energy: −0.063 eV per atom, from grey Sn (space group Fd-3m) and black As (space group Cmce; HSEsol puts this form 19 meV per atom lower than grey As).", "Magnetism: no moments.", "r²SCAN had relaxed the crystal to 25.40 Å³ per atom.", "Band gap (HSEsol): none, so it is a metal."]}, "run_times": {"this_calculation": ["The learned potential PET-MAD, first guess at the structure, which DFT may not use (7 atoms): 8 s on 4 vCPUs (AMD EPYC).", "r²SCAN single point, 5 runs (7 atoms): from 4 s (196 k-points, light settings) to 17 s (675 k-points) on 4 vCPUs, summing to 41 s.", "r²SCAN relaxation, 2 runs (7 atoms, 5 steps): 23 s (675 k-points) and 50 s (256 k-points) on 4 vCPUs.", "HSEsol relaxation (7 atoms, 100 k-points, 6 steps): 29 min on 16 vCPUs (Intel Xeon).", "Together these used 8.0 vCPU-hours."]}}